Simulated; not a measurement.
{"series": "Core levels after adsorption of the compounds MCl5 on Ru(0001), with a quarter layer of O in hcp hollows (2×2)", "what_changes": "the central atom M", "about": "These values are gathered from the members' own records, and the series may have further members that aren't given here. A pair of members is compared in the methods that have both. The methods disagree on it if two put it in opposite orders, each by more than any stated margin, and it's otherwise too close to tell if one is within that margin. Signs are counted likewise. A percentage is null where the mean size is within the margin. Agreement between methods doesn't show that they're right.", "quantities": [{"quantity": "shift of the named atom's line from the free molecule's, in eV", "methods_and_checks": ["Plane-wave PAW DFT in VASP 6.6.1, as the difference of total energies with and without a core hole, corrected on a surface for the hole's periodic images. Each functional takes the same structure, which r²SCAN+rVV10 in our DFT code relaxed, mostly from a learned potential's proposal. Each element's binding energies are tied to one measured line, so the functionals' agreement on their size shows little, and it's their changes between members that test them. The runs have a frozen core, and on our test molecules r²SCAN's 2p shifts of Al, Si, P and S were on average 6 to 7% larger than all-electron PySCF's, by up to 0.6 eV, and some metals' were off by as large a share or more. A small shift whose initial- and final-state parts nearly cancel can be off by a larger one. A member with unlike atoms of an element gives the sort that its note names. Unless the quantity names an element, that atom can be of another element from one member to the next, as the one that binds comes first. Outside metals each face has its own zero, its vacuum level, so a change of binding energy between faces includes that of their potentials, and spectra wouldn't show it as it stands. Members can differ in their site and coverage, and their own records have the known errors."], "members": [{"member": "NbCl5", "note": "3d5/2 of Nb in NbCl5, bonded to 5 Cl, and to O of the surface; counted from free NbCl5's Nb bonded to 5 Cl; its sort is unchecked against measurements", "r²SCAN": -4.48, "RPBE": -4.4, "PBEsol": -4.12}, {"member": "TaCl5", "note": "4f7/2 of Ta in TaCl5, bonded to 5 Cl, and to O of the surface; counted from free TaCl5's Ta bonded to 5 Cl; its sort is unchecked against measurements", "r²SCAN": -3.85, "RPBE": -3.8, "PBEsol": -3.56}], "agreement": {"margin": 0.1, "all methods": {"on_each_member's_sign": {"agree": 2, "disagree": 0}, "on_each_pair's_order": {"agree": 1, "disagree": 0}}, "RPBE against r²SCAN": {"on_each_member's_sign": {"agree": 2, "disagree": 0}, "on_each_pair's_order": {"agree": 1, "disagree": 0}, "mean_difference": 0.065, "mean_absolute_difference_as_percent_of_the_mean_size": 1.6, "mean_absolute_difference_in_changes_between_members_as_percent_of_their_mean_size": 4.8}, "PBEsol against r²SCAN": {"on_each_member's_sign": {"agree": 2, "disagree": 0}, "on_each_pair's_order": {"agree": 1, "disagree": 0}, "mean_difference": 0.325, "mean_absolute_difference_as_percent_of_the_mean_size": 7.8, "mean_absolute_difference_in_changes_between_members_as_percent_of_their_mean_size": 11.1}}}, {"quantity": "Cl 2p3/2 binding energy from the Fermi level, in eV", "methods_and_checks": ["Plane-wave PAW DFT in VASP 6.6.1, as the difference of total energies with and without a core hole, corrected on a surface for the hole's periodic images. Each functional takes the same structure, which r²SCAN+rVV10 in our DFT code relaxed, mostly from a learned potential's proposal. Each element's binding energies are tied to one measured line, so the functionals' agreement on their size shows little, and it's their changes between members that test them. The runs have a frozen core, and on our test molecules r²SCAN's 2p shifts of Al, Si, P and S were on average 6 to 7% larger than all-electron PySCF's, by up to 0.6 eV, and some metals' were off by as large a share or more. A small shift whose initial- and final-state parts nearly cancel can be off by a larger one. A member with unlike atoms of an element gives the sort that its note names. Unless the quantity names an element, that atom can be of another element from one member to the next, as the one that binds comes first. Outside metals each face has its own zero, its vacuum level, so a change of binding energy between faces includes that of their potentials, and spectra wouldn't show it as it stands. Members can differ in their site and coverage, and their own records have the known errors."], "members": [{"member": "NbCl5", "note": "2p3/2 of Cl in NbCl5, bonded to Nb, and to 2 Ru of the surface; its sort is unchecked against measurements", "r²SCAN": 198.72, "RPBE": 198.79, "PBEsol": 198.86}, {"member": "MoCl5", "note": "2p3/2 of Cl in MoCl5, bonded to Mo, and to 2 Ru of the surface; its sort is unchecked against measurements", "r²SCAN": 198.64, "RPBE": 198.77, "PBEsol": 198.88}, {"member": "TaCl5", "note": "2p3/2 of Cl in TaCl5, bonded to Ta, and to 2 Ru of the surface; its sort is unchecked against measurements", "r²SCAN": 198.82, "RPBE": 198.89, "PBEsol": 198.95}, {"member": "WCl5", "note": "2p3/2 of Cl in WCl5, bonded to W, and to 2 Ru of the surface; its sort is unchecked against measurements", "r²SCAN": 198.88, "RPBE": 199.02, "PBEsol": 199.11}], "agreement": {"margin": 0.1, "all methods": {"on_each_member's_sign": {"agree": 4, "disagree": 0}, "on_each_pair's_order": {"agree": 2, "disagree": 0, "too_close_to_tell": 4}}, "RPBE against r²SCAN": {"on_each_member's_sign": {"agree": 4, "disagree": 0}, "on_each_pair's_order": {"agree": 3, "disagree": 0, "too_close_to_tell": 3}, "mean_difference": 0.103, "mean_absolute_difference_as_percent_of_the_mean_size": 0.1, "mean_absolute_difference_in_changes_between_members_as_percent_of_their_mean_size": 32.9}, "PBEsol against r²SCAN": {"on_each_member's_sign": {"agree": 4, "disagree": 0}, "on_each_pair's_order": {"agree": 2, "disagree": 0, "too_close_to_tell": 4}, "mean_difference": 0.185, "mean_absolute_difference_as_percent_of_the_mean_size": 0.1, "mean_absolute_difference_in_changes_between_members_as_percent_of_their_mean_size": 51.2}}}, {"quantity": "shift from the substrate's own line, of a surface atom that the species has changed, in eV", "methods_and_checks": ["Plane-wave PAW DFT in VASP 6.6.1, as the difference of total energies with and without a core hole, corrected on a surface for the hole's periodic images. Each functional takes the same structure, which r²SCAN+rVV10 in our DFT code relaxed, mostly from a learned potential's proposal. Each element's binding energies are tied to one measured line, so the functionals' agreement on their size shows little, and it's their changes between members that test them. The runs have a frozen core, and on our test molecules r²SCAN's 2p shifts of Al, Si, P and S were on average 6 to 7% larger than all-electron PySCF's, by up to 0.6 eV, and some metals' were off by as large a share or more. A small shift whose initial- and final-state parts nearly cancel can be off by a larger one. A member with unlike atoms of an element gives the sort that its note names. Unless the quantity names an element, that atom can be of another element from one member to the next, as the one that binds comes first. Outside metals each face has its own zero, its vacuum level, so a change of binding energy between faces includes that of their potentials, and spectra wouldn't show it as it stands. Members can differ in their site and coverage, and their own records have the known errors."], "members": [{"member": "NbCl5", "note": "3d5/2 of surface Ru bonded to 9 Ru, and to Cl of the species; its sort is unchecked against measurements", "r²SCAN": -0.35, "RPBE": -0.32, "PBEsol": -0.29}, {"member": "MoCl5", "note": "3d5/2 of surface Ru bonded to 9 Ru, and to Cl of the species; its sort is unchecked against measurements", "r²SCAN": -0.32, "RPBE": -0.29, "PBEsol": -0.27}, {"member": "TaCl5", "note": "3d5/2 of surface Ru bonded to O and 9 Ru, and to Cl of the species; its sort is unchecked against measurements", "r²SCAN": 0.14, "RPBE": 0.13, "PBEsol": 0.14}, {"member": "WCl5", "note": "3d5/2 of surface Ru bonded to O and 9 Ru, and to Cl of the species; its sort is unchecked against measurements", "r²SCAN": 0.14, "RPBE": 0.12, "PBEsol": 0.13}], "agreement": {"margin": 0.1, "all methods": {"on_each_member's_sign": {"agree": 4, "disagree": 0}, "on_each_pair's_order": {"agree": 4, "disagree": 0, "too_close_to_tell": 2}}, "RPBE against r²SCAN": {"on_each_member's_sign": {"agree": 4, "disagree": 0}, "on_each_pair's_order": {"agree": 4, "disagree": 0, "too_close_to_tell": 2}, "mean_difference": 0.0075, "mean_absolute_difference_as_percent_of_the_mean_size": 9.5, "mean_absolute_difference_in_changes_between_members_as_percent_of_their_mean_size": 9.8}, "PBEsol against r²SCAN": {"on_each_member's_sign": {"agree": 4, "disagree": 0}, "on_each_pair's_order": {"agree": 4, "disagree": 0, "too_close_to_tell": 2}, "mean_difference": 0.025, "mean_absolute_difference_as_percent_of_the_mean_size": 12.6, "mean_absolute_difference_in_changes_between_members_as_percent_of_their_mean_size": 13.5}}}]}